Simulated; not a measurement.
{"formula": "Ba2Ti6O11N2", "space_group": "Cm", "property": "electric field gradients and quadrupole couplings", "method": {"name": "r²SCAN", "program": "dft", "known_error": "In our tests on 74 crystals, 83 quadrupole couplings of various elements lay typically 10% from the measured ones, and within 25% four times in five, though small ones can be far off."}, "notes": ["The gradients are for atoms at rest. Vzz is the tensor's principal value of largest size. A coupling is the size of eQVzz/h, for the isotope's tabulated quadrupole moment Q (Stone, IAEA, INDC(NDS)-0833, 2021). A site's number counts its element's sites in the structure's order.", "The remaining notes are on the crystal's structure and ground state.", "The gap in r²SCAN is typically 20 to 30% too narrow, by our tests."], "caution": "Some of these results are doubtful; see the notes after them.", "values": {"sites": {"Ba1": {"Vzz_1e21_V_per_m2": 12.8, "asymmetry": 0.59, "isotope": "137Ba", "quadrupole_coupling_size_MHz": 73.2, "highest_NQR_line_MHz": 38.7}, "Ba2": {"Vzz_1e21_V_per_m2": 14.1, "asymmetry": 0.34, "isotope": "137Ba", "quadrupole_coupling_size_MHz": 80.7, "highest_NQR_line_MHz": 41.1}, "Ti1": {"Vzz_1e21_V_per_m2": -5.47, "asymmetry": 0.03, "isotope": "49Ti", "quadrupole_coupling_size_MHz": 32.7, "highest_NQR_line_MHz": 7.0}, "Ti2": {"Vzz_1e21_V_per_m2": -5.56, "asymmetry": 0.61, "isotope": "49Ti", "quadrupole_coupling_size_MHz": 33.2, "highest_NQR_line_MHz": 6.84}, "Ti3": {"Vzz_1e21_V_per_m2": -2.48, "asymmetry": 0.53, "isotope": "49Ti", "quadrupole_coupling_size_MHz": 14.8, "highest_NQR_line_MHz": 3.08}, "Ti4": {"Vzz_1e21_V_per_m2": 2.12, "asymmetry": 0.55, "isotope": "49Ti", "quadrupole_coupling_size_MHz": 12.7, "highest_NQR_line_MHz": 2.63}, "Ti5": {"Vzz_1e21_V_per_m2": 4.24, "asymmetry": 0.4, "isotope": "49Ti", "quadrupole_coupling_size_MHz": 25.3, "highest_NQR_line_MHz": 5.34}, "Ti6": {"Vzz_1e21_V_per_m2": 3.89, "asymmetry": 0.85, "isotope": "49Ti", "quadrupole_coupling_size_MHz": 23.3, "highest_NQR_line_MHz": 4.6}, "O1": {"Vzz_1e21_V_per_m2": -3.35, "asymmetry": 0.63, "isotope": "17O", "quadrupole_coupling_size_MHz": 2.07, "highest_NQR_line_MHz": 0.584}, "O2": {"Vzz_1e21_V_per_m2": 1.65, "asymmetry": 0.14, "isotope": "17O", "quadrupole_coupling_size_MHz": 1.02, "highest_NQR_line_MHz": 0.306}, "O3": {"Vzz_1e21_V_per_m2": -1.85, "asymmetry": 0.08, "isotope": "17O", "quadrupole_coupling_size_MHz": 1.15, "highest_NQR_line_MHz": 0.344}, "O4": {"Vzz_1e21_V_per_m2": 1.44, "asymmetry": 0.83, "isotope": "17O", "quadrupole_coupling_size_MHz": 0.891, "highest_NQR_line_MHz": 0.242}, "O5": {"Vzz_1e21_V_per_m2": -1.86, "asymmetry": 0.33, "isotope": "17O", "quadrupole_coupling_size_MHz": 1.15, "highest_NQR_line_MHz": 0.338}, "O6": {"Vzz_1e21_V_per_m2": 1.37, "asymmetry": 0.22, "isotope": "17O", "quadrupole_coupling_size_MHz": 0.845, "highest_NQR_line_MHz": 0.251}, "O7": {"Vzz_1e21_V_per_m2": 1.27, "asymmetry": 0.63, "isotope": "17O", "quadrupole_coupling_size_MHz": 0.786, "highest_NQR_line_MHz": 0.221}, "O8": {"Vzz_1e21_V_per_m2": 1.49, "asymmetry": 0.27, "isotope": "17O", "quadrupole_coupling_size_MHz": 0.92, "highest_NQR_line_MHz": 0.272}, "O9": {"Vzz_1e21_V_per_m2": 1.24, "asymmetry": 0.78, "isotope": "17O", "quadrupole_coupling_size_MHz": 0.766, "highest_NQR_line_MHz": 0.21}, "O10": {"Vzz_1e21_V_per_m2": 2.17, "asymmetry": 0.46, "isotope": "17O", "quadrupole_coupling_size_MHz": 1.34, "highest_NQR_line_MHz": 0.387}, "O11": {"Vzz_1e21_V_per_m2": -2.98, "asymmetry": 0.49, "isotope": "17O", "quadrupole_coupling_size_MHz": 1.84, "highest_NQR_line_MHz": 0.531}, "N1": {"Vzz_1e21_V_per_m2": 1.21, "asymmetry": 0.62, "Vzz_axis": "along b", "isotope": "14N", "quadrupole_coupling_size_MHz": 0.596, "highest_NQR_line_MHz": 0.539}, "N2": {"Vzz_1e21_V_per_m2": -0.82, "asymmetry": 0.14, "Vzz_axis": "at 25° to its shortest bond (to Ti)", "isotope": "14N", "quadrupole_coupling_size_MHz": 0.403, "highest_NQR_line_MHz": 0.317}}}, "structure": {"cell": {"a": 15.214, "b": 3.919, "c": 9.119, "beta": 98.45}, "sites": [["Ba", "2a", 0, 0, 0], ["Ba", "2a", 0.0974, 0, 0.5403], ["Ti", "2a", 0.3085, 0, 0.0151], ["Ti", "2a", 0.3785, 0, 0.3369], ["Ti", "2a", 0.4211, 0, 0.6752], ["Ti", "2a", 0.667, 0, 0.8641], ["Ti", "2a", 0.722, 0, 0.2099], ["Ti", "2a", 0.7895, 0, 0.542], ["O", "2a", 0.1873, 0, 0.8837], ["O", "2a", 0.3875, 0, 0.8642], ["O", "2a", 0.4216, 0, 0.1554], ["O", "2a", 0.4787, 0, 0.4783], ["O", "2a", 0.5533, 0, 0.7723], ["O", "2a", 0.6242, 0, 0.0649], ["O", "2a", 0.6819, 0, 0.3907], ["O", "2a", 0.7164, 0, 0.6852], ["O", "2a", 0.7918, 0, 0.0083], ["O", "2a", 0.8513, 0, 0.3455], ["O", "2a", 0.9155, 0, 0.6645], ["N", "2a", 0.2546, 0, 0.197], ["N", "2a", 0.312, 0, 0.5362]], "relaxed_in": "r²SCAN", "starting_structure": "a calculated one from the Alexandria database"}, "ground_state": {"method": "r²SCAN", "program": "dft", "energy_above_hull_meV_per_atom": 16, "magnetic_order": "none"}, "notes_on_the_results": {"notes": ["By Löwdin's projections, N1's p orbital along the axis of Vzz holds 1.37 electrons, and the two across it 1.43 each on average; N2's p orbital along the axis of Vzz holds 1.42 electrons, and the two across it 1.40 each on average. These counts move charge from anions to cations, so they compare only between sites with like neighbours, and to about 0.03 electron. In our tests an imbalance of under 0.2 electron followed the gradient poorly.", "Where the asymmetry is near 1, Vzz's sign and axis say little.", "The remaining notes are on the crystal's structure and ground state.", "Learned potentials relaxed some other structures of this formula and put them higher, and DFT didn't calculate them, so one may still be lower."]}, "run_times": {"this_property": ["r²SCAN single point with electric field gradients (21 atoms, 144 k-points): 17 s on 16 vCPUs (AMD EPYC).", "r²SCAN single point (21 atoms, 144 k-points): 21 s on 16 vCPUs (AMD EPYC).", "Together these used 10 vCPU-minutes."]}}